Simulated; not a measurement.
{"what": "The least recoil energy that knocks AlF off a surface, as in sputtering and in the ion step of plasma atomic layer etching", "surface": "bare Al(100), then modified (added F: 4 in the cell, or 3.1 per nm²)", "kick": "It's given to the group AlF, led by its Al, with ligands that it shared with its neighbours, along the outward normal. All its atoms get the same velocity, whereas a real collision usually hits one. Of a recoil of the Al alone, only 59% would be the motion of the group as a whole, so its threshold could be quite different.", "series": "Other records change the material, its ending, the modifier, its coverage, the kicked atoms or the angle.", "method": "Born–Oppenheimer molecular dynamics in plane-wave PAW DFT, with r²SCAN in VASP, a cutoff of 400 eV and no dipole correction. It has a shifted 2×2 mesh, Gaussian smearing of 0.2 eV, whose free energy it follows, and the PAW files Al and F.", "search": "The kicked atoms are given one common velocity, and the rest start still, at 0 K. Velocity Verlet moves them on VASP's forces, with no thermostat and a time step that keeps each move under about 0.1 Å. As bonds stretch, the electrons are solved again from spin-polarised starts, and a lower state is taken. A trial near the threshold then goes back to about where that state became the lower. The energy that it still gains is added to the outward motion of the kicked atoms and their ligands. A trial ends once the leading atom has turned back, or has come clear, with whatever it carries, by 2.5 Å more than the covalent radii's sum and at least 4 Å, or by 0.8 Å less once it's over the whole slab and pulled by under 0.2 eV/Å. One that does neither in 1.6 ps or 700 steps, or that nears the slab's next image, counts as not leaving. One that is clear counts as leaving if it has energy to spare. That is its kinetic energy along the normal, less the binding that remains and the numerical drift of the total energy, of which a hot molecule, or one with atoms that weren't kicked, is charged only its rise's share. The binding comes from the slab and the fragment calculated apart, each neutral and as it stands. Kicks are tried until one that takes it off and one that doesn't lie within 6%. That assumes that a stronger kick never does less, which can fail where the atom runs into others or can take them with it. Where that seemed likely, a weaker kick was tried too.", "limits": "This is one site and one direction, and counts only the first flight. What leaves is taken to be neutral, and the electrons stay in their lowest state that was found. Their total spin is free to change, which a real flight may be too quick for, and would then cost more. There are no vibrations, which would spread the threshold, and no spin–orbit coupling, which would lower it for a heavy open-shell atom. It isn't the ion energy at which sputtering begins, since an ion passes on only part of its energy, and that has to be turned outwards.", "check_against_measurements": "Three thresholds in r²SCAN were checked against electron-beam damage. A threshold's largest part is the energy to free an atom, which was checked by 24 elements' cohesive energies, without zero-point or spin–orbit terms. In r²SCAN those are a mean of 0.36 eV (6%) off, and the differences between elements 0.51 eV (25%), of which 94% have the right sign. The three thresholds meet the marks that were set beforehand, but those differences miss theirs, of 20%, so a comparison between elemental solids is rough. Al's own cohesive energy is 3.61 eV, 6.5% over the measured one (Kittel, 2005). Its bonds to other elements weren't checked.", "slab": "Al₈₀F₄, over 127 Å². The slab was cut from the bulk crystal, with 5 atomic layers. The lowest 2 are held at the bulk's places. The modified layer is the lowest, in r²SCAN+rVV10 in our DFT code, of those that learned potentials proposed after 7,675 trial structures. A plasma leaves a layer that is less ordered, and often thicker. Its lattice is r²SCAN+rVV10's, from our DFT code. Its free atoms were relaxed in r²SCAN in VASP, to a largest force of 0.03 eV/Å.", "threshold_in_r²SCAN": {"eV": 5.81, "between_eV": [5.599, 5.907], "found": "where the spare energy vanishes, by interpolation", "the_Al_leaves_just_above_it_as": "Al₂F₄"}, "doubts": ["Some of these results are doubtful; see the notes after them."], "the_kicked_atoms": {"about": "In r²SCAN, before the kick. Bonds are judged by distance, up to 1.25 times the covalent radii's sum, but none is counted between a compound's cations, and only one for an H on a non-metal. Bader's charges scatter by about 0.1 e between like atoms.", "kicked_mass_Da": 46.0, "depth_of_the_Al_under_the_highest_atom_Å": 3.82, "bonds_to_the_rest_Å": {"Al–Al": [2.81, 2.81, 2.84, 2.84, 2.85, 2.88, 2.89], "F–Al": [1.71]}, "bonds_within_the_group_Å": {"Al–F": [2.01]}, "in_the_way": "Going straight, a kicked Al would pass 2.85 Å from Al 64. They're 3.60 Å apart at rest, and their covalent radii sum to 2.42. That atom is carried off too.", "Bader_charges_e": {"the_kicked_Al": 0.39, "the_whole_group": -0.55, "mean_of_the_atoms_that_hold_it": {"Al": 0.32}}}, "frozen_removal_energy": {"about": "The energy to take the kicked atoms far away with every atom frozen, theirs and the slab's, as single points on the r²SCAN structure. The slab and the free atoms are each neutral, and each the lowest that a few starting spins led to. The other methods start from r²SCAN's electronic states, and only rVV10 has long-range dispersion. Nothing relaxes, so it's more than a desorption energy.", "eV": {"r²SCAN": 4.93, "r²SCAN+rVV10": 5.13, "PBEsol": 4.79, "RPBE": 3.87}, "the_methods": "agree that it costs energy", "spread_eV": 1.26, "spread_%_of_r²SCAN's": 25.5, "moments_in_r²SCAN_μB": {"free AlF": 0, "the slab that is left": 0.68}, "note": "The slab that is left has 0.6 μB in PBEsol and 0.6 μB in RPBE."}, "trials_in_r²SCAN": [{"kick_eV": 4.759, "outcome": "the Al turned back", "kicked_atoms_that_tore_off_the_Al": ["F"], "after_fs": 199, "steps_calculated": 67, "highest_rise_of_the_group's_centre_Å": 2.91, "drift_of_the_total_energy_%_of_the_kick": 0.9}, {"kick_eV": 5.599, "outcome": "Al₂F₄ comes clear, but would fall back", "after_fs": 431, "steps_calculated": 140, "highest_rise_of_the_group's_centre_Å": 4.83, "kinetic_energy_along_the_normal_eV": 0.07, "binding_that_remains_eV": 0.16, "spare_eV": -0.12, "drift_of_the_total_energy_%_of_the_kick": 1.1}, {"kick_eV": 5.907, "outcome": "Al₂F₄ leaves", "after_fs": 387, "steps_calculated": 127, "highest_rise_of_the_group's_centre_Å": 5.61, "kinetic_energy_along_the_normal_eV": 0.17, "binding_that_remains_eV": 0.1, "spare_eV": 0.05, "drift_of_the_total_energy_%_of_the_kick": 0.4}, {"kick_eV": 7.201, "outcome": "AlF leaves", "after_fs": 146, "steps_calculated": 63, "highest_rise_of_the_group's_centre_Å": 5.0, "kinetic_energy_along_the_normal_eV": 1.84, "binding_that_remains_eV": 0.08, "spare_eV": 1.71, "gained_by_changes_of_spin_state_eV": 0.02, "drift_of_the_total_energy_%_of_the_kick": 0.8}], "the_slowest_flight_that_left": {"about": "In r²SCAN, after the kick of 5.907 eV. The rise, the kinetic energy and the pull are along the normal, for the centre of mass of the kicked atoms with any ligands that hung on them, less any that have broken away. Their moment is that within the PAW spheres, which hold only part of it.", "columns": ["fs", "rise_Å", "kinetic_energy_eV", "the_cell's_potential_energy_eV", "pull_back_eV_per_Å", "moment_μB"], "rows": [[10.33, 0.5, 5.16, 0.61, 2.28, 0.0], [21.96, 1.01, 3.9, 1.49, 2.6, 0.0], [37.23, 1.57, 2.6, 2.56, 1.97, 0.0], [53.97, 2.06, 1.63, 3.08, 2.1, 0.0], [76.66, 2.54, 0.6, 3.43, 2.23, 0.0], [115.89, 3.03, 0.41, 3.9, -0.14, 0.0], [155.12, 3.53, 0.33, 3.78, 0.46, 0.0], [194.35, 4.04, 0.48, 3.94, 1.04, 0.0], [249.92, 4.51, 0.09, 3.92, -0.88, 0.0], [312.0, 5.02, 0.44, 3.86, -2.09, 0.0], [347.32, 5.51, 0.18, 4.83, 1.62, 0.0]], "hardest_pull_eV_per_Å": 2.6, "at_a_rise_of_Å": 1.01, "as_Al₂F₄_comes_clear": {"angle_from_the_normal_deg": 13, "kinetic_energy_of_its_sideways_motion_eV": 0.01, "kinetic_energy_of_its_rotation_and_vibration_eV": 1.31, "kinetic_energy_of_the_slab_eV": 0.38, "largest_move_of_an_atom_of_the_slab_Å": 0.26}}, "tests_of_the_method": {"The frozen removal energy in r²SCAN on a Γ-centred 3×3 mesh": {"eV": 4.88, "difference_eV": -0.05, "difference_%": -1.1}, "The frozen removal energy in r²SCAN with harder or semicore PAW files at 600 eV": {"eV": 4.93, "difference_eV": 0.0, "difference_%": 0.0}}, "structure": {"about": "In Å, with atoms counted from 0.", "cell": [[11.281, 0.0, 0.0], [0.0, 11.281, 0.0], [0.0, 0.0, 25.9]], "symbols": ["Al", "Al", "Al", "Al", "Al", "Al", "Al", "Al", "Al", "Al", "Al", "Al", "Al", "Al", "Al", "Al", "Al", "Al", "Al", "Al", "Al", "Al", "Al", "Al", "Al", "Al", "Al", "Al", "Al", "Al", "Al", "Al", "Al", "Al", "Al", "Al", "Al", "Al", "Al", "Al", "Al", "Al", "Al", "Al", "Al", "Al", "Al", "Al", "Al", "Al", "Al", "Al", "Al", "Al", "Al", "Al", "Al", "Al", "Al", "Al", "Al", "Al", "Al", "Al", "Al", "Al", "Al", "Al", "Al", "Al", "Al", "Al", "Al", "Al", "Al", "Al", "Al", "Al", "Al", "Al", "F", "F", "F", "F"], "positions": [[1.41, 1.41, 2.0], [1.41, 4.23, 2.0], [1.41, 7.051, 2.0], [1.41, 9.871, 2.0], [4.23, 1.41, 2.0], [4.23, 4.23, 2.0], [4.23, 7.051, 2.0], [4.23, 9.871, 2.0], [7.051, 1.41, 2.0], [7.051, 4.23, 2.0], [7.051, 7.051, 2.0], [7.051, 9.871, 2.0], [9.871, 1.41, 2.0], [9.871, 4.23, 2.0], [9.871, 7.051, 2.0], [9.871, 9.871, 2.0], [2.82, 2.82, 3.994], [2.82, 5.64, 3.994], [2.82, 8.461, 3.994], [2.82, 0.0, 3.994], [5.64, 2.82, 3.994], [5.64, 5.64, 3.994], [5.64, 8.461, 3.994], [5.64, 0.0, 3.994], [8.461, 2.82, 3.994], [8.461, 5.64, 3.994], [8.461, 8.461, 3.994], [8.461, 0.0, 3.994], [0.0, 2.82, 3.994], [0.0, 5.64, 3.994], [0.0, 8.461, 3.994], [0.0, 0.0, 3.994], [4.235, 4.24, 6.086], [4.238, 7.047, 6.087], [4.235, 9.855, 6.087], [4.215, 1.409, 6.061], [7.051, 4.227, 6.095], [7.05, 7.044, 6.098], [7.051, 9.861, 6.078], [7.051, 1.397, 6.04], [9.866, 4.24, 6.086], [9.862, 7.047, 6.088], [9.866, 9.855, 6.087], [9.886, 1.409, 6.061], [1.41, 4.229, 6.08], [1.41, 7.057, 6.044], [1.41, 9.874, 6.081], [1.41, 1.393, 6.068], [5.659, 5.645, 8.208], [5.653, 8.439, 8.186], [5.625, 0.01, 8.098], [5.618, 2.79, 8.096], [8.442, 5.645, 8.208], [8.447, 8.438, 8.186], [8.477, 0.01, 8.098], [8.483, 2.79, 8.096], [0.014, 5.647, 8.113], [0.012, 8.463, 8.132], [0.014, -0.002, 8.138], [0.017, 2.798, 8.122], [2.806, 5.647, 8.114], [2.807, 8.463, 8.132], [2.806, -0.002, 8.139], [2.803, 2.798, 8.122], [7.053, 6.475, 12.385], [7.05, 9.981, 10.081], [7.051, 1.402, 10.149], [7.05, 4.076, 10.106], [9.849, 7.051, 10.19], [9.874, 9.892, 10.152], [9.882, 1.411, 10.176], [9.935, 4.207, 10.096], [1.409, 7.048, 10.207], [1.41, 9.883, 10.187], [1.41, 1.403, 10.187], [1.41, 4.215, 10.174], [4.252, 7.051, 10.19], [4.227, 9.892, 10.152], [4.219, 1.411, 10.177], [4.166, 4.207, 10.097], [8.483, 7.078, 11.659], [7.051, 4.832, 11.855], [5.626, 7.081, 11.655], [7.051, 6.648, 14.008]], "held_atoms": [0, 1, 2, 3, 4, 5, 6, 7, 8, 9, 10, 11, 12, 13, 14, 15, 16, 17, 18, 19, 20, 21, 22, 23, 24, 25, 26, 27, 28, 29, 30, 31], "kicked_atoms": [68, 80], "direction_of_the_kick": [0, 0, 1], "moves_of_over_0.2_Å_by_the_end_of_the_trial_at_5.907_eV": {"Al 64": [0.2, 0.04, 1.87], "Al 68": [-1.73, -0.61, 6.85], "Al 71": [-0.19, -0.08, -0.16], "F 80": [-0.36, -1.17, 3.86], "F 81": [0.78, 1.53, 0.86], "F 82": [1.54, 0.9, 3.26], "F 83": [-1.27, -0.95, 0.53]}}, "notes_on_the_results": {"doubts": ["A kick of 4.759 eV already tears F off the Al, which stays. So the kick that the Al needs doesn't show how strongly it's held."]}, "run_times": ["r²SCAN relaxation in VASP (84 atoms): 1,782 s on 32 vCPUs (AMD EPYC).", "single point in VASP (r²SCAN), 9 runs (78 to 84 atoms): 286 to 1,674 s each on 32 vCPUs (AMD EPYC, Intel Xeon).", "single points of a free atom or molecule in VASP, in several spin states (r²SCAN), 5 runs (2 to 6 atoms): 33 to 143 s each on 16 vCPUs (AMD EPYC, Intel Xeon).", "a leg of a r²SCAN trajectory in VASP, 8 runs (84 atoms): 3,263 to 9,089 s each on 32 vCPUs (AMD EPYC, Intel Xeon).", "single points in VASP (r²SCAN, r²SCAN+rVV10, PBEsol, RPBE), 2 runs (82 to 84 atoms): 525 to 756 s each on 32 vCPUs (AMD EPYC, Intel Xeon).", "single points of a free atom or molecule in VASP, in several spin states (r²SCAN, r²SCAN+rVV10, PBEsol, RPBE) (2 atoms): 60 s on 16 vCPUs (Intel Xeon).", "r²SCAN single point in VASP, with Bader's charges by critic2 (84 atoms): 259 s on 32 vCPUs (AMD EPYC)."]}